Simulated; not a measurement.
{"formula": "BaMg2P2", "space_group": "P-3m1", "property": "point defect", "of": {"defect": "Li on Mg's site"}, "method": {"name": "HSE06 supercell at one k-point, with the atoms held where r²SCAN+rVV10 left them after a search in PBEsol, and corrected for its size", "program": "VASP 6.6.1, with our DFT code for the band gap and the permittivities, and pydefect 0.10.1 for the correction", "known_error": "Only two deep acceptors' levels were checked, which were 0.06 and 0.13 eV deeper than measured; it binds localised holes less deeply than our study in r²SCAN, by up to 2 eV in the widest gaps."}, "notes": ["Charges from +1 to −1 were calculated, in a supercell of 50 atoms whose images lie 10.7 Å apart. There, at one mean-value k-point, away from Γ, VASP relaxed nine defect structures with PBEsol, and then, with r²SCAN+rVV10, the best at each charge that the defect held. A relaxation stops, often at its first step in the second functional, once it is predicted to gain under 4 meV more in the first or 8 meV in the second, and that gain is counted. One that runs out of steps may have up to 50 meV left. The size correction (after Kumagai and Oba) uses a static permittivity of 13.3 to 15.6 by axis.", "Only the nearest neighbours are listed, so longer bonds may be left out.", "The remaining notes are on the crystal's structure and ground state.", "The gap in r²SCAN+rVV10 is typically 20 to 30% too narrow, by our tests."], "caution": "Some of these results are doubtful; see the notes after them.", "structure": {"cell": {"a": 4.354, "c": 7.581}, "sites": [["Ba", "1a", 0, 0, 0], ["Mg", "2d", "1/3", "2/3", 0.3772], ["P", "2d", "1/3", "2/3", 0.7231]], "relaxed_in": "r²SCAN+rVV10", "starting_structure": "a calculated one from the Materials Project"}, "values": {"host_band_gap_eV": 1.79, "stable_charges": [0, -1], "further_charges_may_be_stable": true, "transition_levels": [{"charges": "0/-1", "above_valence_band_eV": null, "below_conduction_band_eV": null}]}, "ground_state": {"method": "r²SCAN+rVV10", "program": "our DFT code", "energy_above_hull_meV_per_atom": 0, "magnetic_order": "none"}, "notes_on_the_results": {"notes": ["VASP then ran HSE06 on three of the defect's structures and on the perfect cell, with the atoms held. Those are the states that were stable in r²SCAN or might become so, and the hybrid hasn't tested any other charge. The valence-band top is the perfect cell's highest level, moved by r²SCAN's step from its k-point to the true top, and the gap of 1.8 eV is HSE06's by our DFT code.", "A carrier is widely spread in the hybrid. In so small a cell its exchange with itself and the size correction then make its level too deep, so that isn't settled. In our tests such acceptors came out 0.15 to 0.35 eV deeper than measured.", "As the Fermi level rises through the gap, the defect's charge goes from 0 to −1. (0/−1) isn't settled, and came out 0.11 eV above the valence-band top and 1.68 eV below the conduction-band bottom. No positive state was found to be stable in the gap (but no starting structure put a second hole into the first one's distortion).", "Counting from the valence-band top, the study from r²SCAN+rVV10's energies, in the same gap, has (0/−1) at 0.26 eV. That study's energy at a charge of 0 isn't plain r²SCAN's, whose self-interaction tends to spread a carrier. The trapped hole's energy is taken from its orbital, as calculated in the same structure without that carrier.", "At a charge of −1, it has 4 P at 2.66 to 2.68 Å and 3 Mg at 3.05 Å, where Mg had 4 P at 2.63 Å and 3 Mg at 3.13 Å. At a charge of 0, with one unpaired electron and 45% of the atoms' spin on one P, it has 4 P at 2.59 to 2.90 Å and 3 Mg at 2.97 to 3.27 Å, where Mg had 4 P at 2.63 Å and 3 Mg at 3.13 Å.", "At a charge of 0 a carrier has a wide orbital, which in so small a cell gains up to 0.11 eV too much by exchange with itself, so it may be bound that much less."]}, "run_times": {"this_property": ["Our DFT code, r²SCAN single point, 2 runs (5 atoms): 5 s (81 k-points) and 7 s (375 k-points) on 4 vCPUs (AMD EPYC).", "Our DFT code, r²SCAN single point with band energies, 4 runs (5 atoms): from 4 s (81 k-points, bands at 12 k-points) to 7 s (81 k-points, bands at 68 k-points) on 4 vCPUs (AMD EPYC), summing to 23 s.", "Our DFT code, HSE06 single point (5 atoms, 144 k-points): 18 s on 16 vCPUs (AMD EPYC).", "Our DFT code, r²SCAN DFPT Γ-point phonons, permittivity and Born charges with their ground state (5 atoms, 144 k-points, further k-points of its own for the field's response): 20 s on 16 vCPUs (AMD EPYC).", "pydefect, finite-size charge corrections, 17 runs: 2 to 3 s each on 4 vCPUs, summing to 38 s.", "Its runs, timed or not, include those on the perfect crystal, and the semilocal search for the defect's structures."]}}